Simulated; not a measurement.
{"formula": "BiZnO3", "space_group": "R3", "property": "surface energy and band edges", "of": {"face": "(1 0 -1 1)", "terminations": ["Zn, with O at 0.62 Å beneath it as cut", "O, with Bi at 0.50 Å beneath it as cut"]}, "method": {"name": "r²SCAN on a slab", "program": "dft"}, "notes": ["The cut breaks 14.4 Zn–O (2.02 to 2.26 Å) and 7.2 Bi–O (2.31 to 2.45 Å) bonds per nm², for the two new faces together.", "The slab's two sides differ, so its energy and stress are their means, and any pair of numbers is in the order of the terminations.", "The slab is bare and stoichiometric. A learned potential (PET-OMat) chose its cut.", "The values leave out spin–orbit coupling.", "The remaining notes are on the crystal's structure and ground state.", "The gap of an oxide of Zn, Cd, In or tetravalent Sn in r²SCAN is often half the real one."], "caution": "Some of these results are doubtful; see the notes after them.", "values": {"mean_surface_energy_J_per_m2": null, "ionisation_energy_eV": null, "electron_affinity_eV": null}, "structure": {"cell": {"a": 5.568, "c": 14.167}, "sites": [["Bi", "3a", 0, 0, 0], ["Bi", "3a", 0, 0, 0.2759], ["Zn", "3a", 0, 0, 0.4895], ["Zn", "3a", 0, 0, 0.771], ["O", "9b", 0.0138, 0.3126, 0.8756], ["O", "9b", 0.0292, 0.6181, 0.0458]], "relaxed_in": "r²SCAN", "starting_structure": "a calculated one from the Alexandria database", "slab": {"atoms": 50, "thickness_A": 22.8, "surface_cell": {"a": 5.57, "b": 5.71, "gamma": 119.2}}}, "ground_state": {"method": "r²SCAN", "program": "dft", "energy_above_hull_meV_per_atom": 116, "magnetic_order": "none"}, "notes_on_the_results": {"notes": ["As cut, the slab has an electric field inside, from a polar cut or from charge that passes between its sides, and it wasn't relaxed. Another termination of this face needn't have one. Such a field tilts a slab's levels, and makes its energy depend on its thickness. So its figures are unreliable, and none is given as a value.", "The remaining notes are on the crystal's structure and ground state.", "Another structure of this formula, one from the Materials Project in space group P2_1/c, lies 21 meV per atom below the crystal."], "on_the_method": {"known_error": "None applies, since it gives no value."}}, "run_times": {"this_property": ["The learned potential PET-OMat, first guess at the structure, which DFT may not use (10 atoms): 9 s on 4 vCPUs (Intel Xeon).", "The learned potential PET-OMat, screening and relaxations of candidate slabs, 5 runs (at most 128 atoms): from 1.8 min (1 face) to 7.0 min (15 faces) on 16 vCPUs, summing to 18 min.", "r²SCAN single point, 14 runs: from 14 s (30 atoms, 16 k-points, cell with vacuum) to 3.6 min (80 atoms, 60 k-points, cell with vacuum) on 16 vCPUs, summing to 22 min.", "r²SCAN single point (10 atoms, 240 k-points): 25 s on 4 vCPUs (AMD EPYC).", "r²SCAN single point, 6 runs: from 16 s (10 atoms, 288 k-points) to 7.2 min (10 atoms, 1,500 k-points) on 4 vCPUs, summing to 10 min.", "r²SCAN relaxation in a fixed cell (30 atoms, 16 k-points, cell with vacuum, 7 steps): 5 s on one H100 GPU.", "r²SCAN relaxation in a fixed cell, 2 runs (50 atoms, cell with vacuum): 47 s (16 k-points, 8 steps) and 2.2 min (49 k-points, 4 steps) on 16 vCPUs (AMD EPYC).", "HSE06 single point with band energies (10 atoms, 5×5×5 k-mesh, bands at 2 k-points): 28 s on 16 vCPUs (AMD EPYC).", "r²SCAN single point with band energies, 2 runs (10 atoms, bands at 1 k-point): 8 s (5×5×5 k-mesh) and 11 s (196 k-points) on 4 vCPUs (AMD EPYC).", "HSE06 single point (30 atoms, 16 k-points, cell with vacuum): 1.7 min on 16 vCPUs (AMD EPYC).", "Together these used 13 vCPU-hours and 5 s of an H100.", "These runs were for 5 cuts of its faces together."]}}